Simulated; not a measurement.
{"formula": "(C3H5ON2)(NO3)", "space_group": "Cc", "property": "spin–orbit splittings at the band edges", "method": {"name": "r²SCAN with spin–orbit coupling", "program": "dft", "known_error": "In our tests on 11 semiconductors with no atom heavier than tellurium, r²SCAN's split-off energies were typically 5% under the measured ones (in Carrier and Wei, arXiv:cond-mat/0403409), while its gaps are usually too narrow, and its spin splittings have had only one test against measurement (Sakano et al., arXiv:1205.3005)."}, "notes": ["The bands, and so the gap, were made self-consistent with spin–orbit coupling, with no atom moved.", "Coordinates of k are in the reciprocal axes of the conventional cell.", "The remaining notes are on the crystal's structure and ground state.", "In a crystal of molecules, the gap in r²SCAN+rVV10 was typically 35 to 45% narrower than by G₀W₀ in our tests."], "values": {"r²SCAN_gap_without_the_coupling_eV": 4.06, "r²SCAN_gap_with_the_coupling_eV": 4.06, "valence_top_at": "near k = (0.27, 0.02, 0.42)", "conduction_bottom_at": "zone-boundary point k = (0.5, 0.5, 0.5)", "valence_spin_splitting_meV": 2, "conduction_spin_splitting_meV": 0, "conduction_spin_splitting_coefficient_α_eV_Å": "under 0.05"}, "structure": {"cell": {"a": 3.463, "b": 17.273, "c": 8.976, "beta": 89.92}, "sites": [["C", "4a", 0, 0.0817, 0], ["C", "4a", 0.0193, 0.0949, 0.8505], ["C", "4a", 0.2573, 0.1978, 0.9684], ["H", "4a", 0.1788, 0.1529, 0.1836], ["H", "4a", 0.3676, 0.1629, 0.6374], ["H", "4a", 0.3902, 0.2533, 0.9874], ["H", "4a", 0.389, 0.4675, 0.5597], ["H", "4a", 0.4368, 0.4392, 0.2559], ["O", "4a", 0.0505, 0.4046, 0.0485], ["O", "4a", 0.0816, 0.4437, 0.8192], ["O", "4a", 0.2503, 0.2044, 0.7052], ["O", "4a", 0.271, 0.1618, 0.3735], ["N", "4a", 0.1445, 0.1459, 0.0697], ["N", "4a", 0.1809, 0.1671, 0.8356], ["N", "4a", 0.4683, 0.1037, 0.4114]], "relaxed_in": "r²SCAN+rVV10", "starting_structure": "a measured one from the Crystallography Open Database"}, "ground_state": {"method": "r²SCAN+rVV10", "program": "dft", "energy_above_hull_meV_per_atom": 532, "magnetic_order": "none"}, "notes_on_the_results": {"notes": ["Without the coupling, neither edge is a threefold level that lies clear of the other bands, so no split-off energy is given.", "Spins at the valence edge: the band's two branches lie 1.8 meV apart. The edge is a valley away from the k-points at which time reversal makes them meet, so it has no linear coefficient.", "Spins at the conduction edge: the band's two branches lie within 1 meV of each other. Near the zone-boundary point k = (0.5, 0.5, 0.5) they have no splitting that is linear in k, or one with a coefficient under 0.05 eV Å.", "The remaining notes are on the crystal's structure and ground state.", "Its volume ends 6% smaller than in the measured structure from which it began. The calculation leaves out thermal and zero-point expansion."]}, "run_times": {"this_property": ["r²SCAN single point (30 atoms, 40 k-points): 15 s on 4 vCPUs (AMD EPYC).", "r²SCAN single point (30 atoms, 180 k-points): 13 s on 16 vCPUs (AMD EPYC).", "r²SCAN single point with band energies, 3 runs (30 atoms, 40 k-points): from 8 s (bands at 17 k-points) to 12 s (bands at 66 k-points) on 16 vCPUs (AMD EPYC), summing to 31 s.", "r²SCAN+SOC single point with band energies (30 atoms, 40 k-points, with a search for the band edges over many further k-points): 48 s on 16 vCPUs (AMD EPYC).", "Together these used 26 vCPU-minutes."]}}